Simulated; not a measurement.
{"formula": "Cu2CdGeS4", "space_group": "Pmn2_1", "property": "point defect", "of": {"defect": "Cr on Cu's site"}, "method": {"name": "r²SCAN supercell at one k-point, searched from several starting structures in PBEsol, corrected for its size, and set against HSE06's band edges", "program": "VASP 6.6.1, with our DFT code for the band edges and the permittivity, and pydefect 0.10.1 for the correction", "known_error": "Twenty-nine levels of Ti to Cu, nearly all in tetrahedral semiconductors, were 0.2 eV from measured ones on average, but both in gaps of over 3.5 eV were 0.8 too high; formation energies were 0.5 eV off for Schottky and Frenkel pairs, nearly all in halides, and a like calculation of neutral oxygen vacancies was 0.8 eV off."}, "notes": ["Charges from +3 to −3 were calculated, in a supercell of 64 atoms whose images lie 11.9 Å apart. There, at one mean-value k-point, away from Γ, VASP relaxed 39 defect structures with PBEsol, and then, with r²SCAN, the best at each charge that the defect held. A relaxation stops, often at its first step in the second functional, once it is predicted to gain under 4 meV more in the first or 8 meV in the second, and that gain is counted. One that runs out of steps may have up to 50 meV left. The size correction (after Kumagai and Oba) uses a static permittivity of 9.8 to 10.7 by axis.", "Where Cr has a partly filled d or f shell, its levels are less sure, since r²SCAN misplaces such a shell.", "The remaining notes are on the crystal's structure and ground state.", "r²SCAN puts Cu's and Ag's filled d levels too high, so such a compound's gap is typically 0.6 to 1.1 eV too narrow, and can close."], "caution": "Some of these results are doubtful; see the notes after them.", "values": {"host_band_gap_eV": 1.67, "stable_charges": [1, 0], "transition_levels": [{"charges": "+1/0", "above_valence_band_eV": 0.92, "below_conduction_band_eV": 0.75}], "formation_energy_with_fermi_level_at_valence_band_top_eV": {"+2": 1.26, "+1": 0.82, "0": 1.74}, "formation_energy_with_fermi_level_in_mid_gap_eV": 1.66, "growth_for_these_energies": {"favours_the_defect": "most", "chemical_potentials_from_elements_at_0_K_eV": {"Cr": -1.59, "Cu": -0.12}, "in_equilibrium_with": ["elemental Ge", "solid CdCr₂S₄ from the Materials Project"]}, "unpaired_electrons": {"+1": 4, "0": 5}, "capture_of_a_carrier": {"charge_before": 0, "captures": "hole", "zero_phonon_line_eV": 0.92, "relaxation_energy_eV": 0.12, "mean_phonon_energy_meV": null, "huang_rhys_factor": null, "classical_barrier_to_nonradiative_capture_eV": null, "emission_peak_if_radiative_eV": 0.8, "emission_width_at_300_K_eV": 0.19}}, "structure": {"cell": {"a": 7.698, "b": 6.536, "c": 6.293}, "sites": [["Cu", "4b", 0.2494, 0.172, 0], ["Cd", "2a", 0, 0.3423, 0.498], ["Ge", "2a", 0, 0.6776, 0.9958], ["S", "2a", 0, 0.3451, 0.9027], ["S", "2a", 0, 0.7047, 0.3523], ["S", "4b", 0.2304, 0.8449, 0.863]], "relaxed_in": "r²SCAN", "starting_structure": "a measured one from the Crystallography Open Database"}, "ground_state": {"method": "r²SCAN", "program": "our DFT code", "energy_above_hull_meV_per_atom": 0, "magnetic_order": "none"}, "notes_on_the_results": {"notes": ["Aligned by the mean electrostatic potential, HSE06's valence-band top lies 0.69 eV below r²SCAN's, and its conduction-band bottom 0.16 eV above r²SCAN's, whose gap is 0.83 eV with the supercell's settings. Unless it is said below, a deep level stays put while those edges move, so its depth changes by that edge's shift.", "At a charge of +1, with four unpaired electrons and 91% of the atoms' spin on one Cr, it has 4 S at 2.37 to 2.40 Å, where Cu had 4 S at 2.30 Å. At a charge of 0, with five unpaired electrons and 90% of the atoms' spin on one Cr, it has 4 S at 2.39 to 2.43 Å, where Cu had 4 S at 2.30 Å.", "At a charge of 0 the defect can capture a hole from the valence-band top, which frees 0.92 eV. The atoms then move, by 1.8 amu^½ Å in mass-weighted distance, and give 0.12 eV to phonons, so the emission peaks at 0.80 eV. Of that relaxation, 0.05 eV is the correction for the cell's size, mostly for the ions' polarisation beyond it. The motion and its forces are only those within the cell. They relax too little within the cell for the phonons' energy to be told from noise, but by a classical estimate the band is 0.19 eV wide at half its height at 300 K. As it came, that energy is 32 meV, for a Huang–Rhys factor of 3.9, which is only for information. The two states' parabolas cross 1.3 eV up, which is the classical barrier to capture without light. Any error in HSE06's gap passes into these energies. This isn't the light of a transition within Cr's own d or f shells, which wasn't calculated. With so little relaxation the barrier can't be told from noise either. In our tests in GaN, this method's emission peaks were 0.15 to 0.9 eV too low.", "With the Fermi level at the valence-band top, the formation energy is 3.55 eV at a charge of +3, 4.88 eV at −1, 7.27 eV at −2 and 8.83 eV at −3. By these runs those charges are never stable, and in a larger cell the defect may not keep them.", "At a charge of +2, where it isn't stable, the last carriers may be the band's own, which only so small a cell holds near the defect. Only the nearest neighbours are listed, so longer bonds may be left out."]}, "run_times": {"this_property": ["Our DFT code, r²SCAN single point (16 atoms, 36 k-points): 9 s on 4 vCPUs (AMD EPYC).", "Our DFT code, HSE06 single point (16 atoms, 54 k-points): 75 s on 16 vCPUs (AMD EPYC).", "Our DFT code, r²SCAN single point with band energies (16 atoms, 64 k-points, bands at 4 k-points): 14 s on 4 vCPUs (AMD EPYC).", "Our DFT code, r²SCAN DFPT Γ-point phonons, permittivity and Born charges with their ground state (16 atoms, 72 k-points, 504-point k-mesh for the density and further k-points of its own for the field's response): 3.0 min on 16 vCPUs (AMD EPYC).", "pydefect, finite-size charge corrections, 45 runs: 2 to 3 s each on 4 vCPUs, summing to 94 s.", "Its runs, timed or not, include those on the perfect crystal, and any on an element, but not those behind its hull of competing phases."]}}